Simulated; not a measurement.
{"formula": "BaPd6Sb4", "space_group": "P-6m2", "property": "orbital make-up of the electronic states", "method": {"name": "r²SCAN, with Löwdin's projections of the states", "program": "our DFT code", "known_error": "In our tests on 61 crystals, our DFT code and VASP agreed within 0.05 eV on a centre and 1 point on a share nine times in ten, but another choice of orbitals often changes a share by 10 to 60% of itself, and typically moves a centre by 0.1 eV, or by 0.3 for an early metal's d and 0.7 for a metal's p."}, "notes": ["Our DFT code projects the states on free atoms' orbitals, made orthogonal by Löwdin's method, and our own script averages over energy, so counts and shares are approximate.", "A shell's centre is the mean energy of the middle 80% of its filled states, over all its element's atoms, and its marks are the means around their 10% and 90% points. Its count includes its share of the bonds, so a formally empty shell has one too.", "Energies are from the Fermi level, and states are counted down to −12 eV, or −17 for Ba 5p, Sb 5s and Sb 5p. A shell may have gaps between its marks, so its centre is a mean and needn't be a level. Weight in a distant band can pull a mark far out, and the centre too.", "Densities of states are of both spins, and are converged to about 5%, except beside narrow peaks and in dips. Those at the Fermi level are averaged over about 0.1 eV, so beside a steep edge they take in its tail.", "The rest of the states lies in shells that aren't named, such as most elements' outer s, or in no orbital, as between the atoms. Most metals' empty p shells aren't projected on, so their neighbours' counts and shares take in part of that weight.", "The empty d shell of Ba is projected on for the shares, and not for the counts.", "The d shell of Ba is wide enough to take in part of the neighbours' states, so its weight at the Fermi level can be too high.", "These states are calculated without spin–orbit coupling, which would split Ba 5p and Sb 5p."], "values": {"filled_shells": {"Ba 5p": {"electrons_per_atom": 6.0, "centre_eV": -13.51, "lower_mark_eV": -13.8, "upper_mark_eV": -11.7}, "Pd 4d": {"electrons_per_atom": 9.4, "centre_eV": -3.17, "lower_mark_eV": -4.9, "upper_mark_eV": -1.7}, "Sb 5s": {"electrons_per_atom": 1.6, "centre_eV": -9.94, "lower_mark_eV": -11.6, "upper_mark_eV": -4.0}, "Sb 5p": {"electrons_per_atom": 3.5, "centre_eV": -3.77, "lower_mark_eV": -6.1, "upper_mark_eV": -0.6}}, "states_at_the_fermi_level_per_eV_per_atom": 0.42, "mean_states_per_eV_per_atom_in_ranges_from_the_fermi_level": {"−1.5 to 0 eV": 0.51, "−0.3 to 0 eV": 0.61, "0 to 0.3 eV": 0.34, "0 to 1.5 eV": 0.42}, "shares_at_the_fermi_level_percent": {"Sb 5p": 41, "Pd 4d": 37, "Ba 5d": 9, "Sb 5s": 5, "the rest": 9}, "states_at_the_fermi_level_per_eV_per_atom_of_its_element": {"Ba 5d": 0.4, "Pd 4d": 0.29, "Sb 5s": 0.055, "Sb 5p": 0.47}}, "structure": {"cell": {"a": 7.707, "c": 4.35}, "sites": [["Ba", "1a", 0, 0, 0], ["Pd", "3j", 0.5403, 0.4597, 0], ["Pd", "3k", 0.2072, 0.7928, 0.5], ["Sb", "1c", "1/3", "2/3", 0], ["Sb", "3k", 0.8067, 0.1933, 0.5]], "relaxed_in": "r²SCAN", "starting_structure": "a calculated one from the Alexandria database"}, "ground_state": {"method": "r²SCAN", "program": "our DFT code", "energy_above_hull_meV_per_atom": 73, "magnetic_order": "none"}, "notes_on_the_results": {"notes": ["Within 1.5 eV of the Fermi level the density of states, per eV and atom and averaged over about 0.1 eV, is highest (0.65) at −0.20 eV. Within 1.5 eV of the Fermi level it is lowest (0.26) at the upper end of that range."]}, "run_times": {"this_property": ["Our DFT code, r²SCAN single point with density of states, 2 runs (11 atoms, 288 k-points, 1,500-point k-mesh for the density of states): 57 to 60 s each on 16 vCPUs (Intel Xeon).", "Of these, the runs added for the analysis of the shells (methods run: r²SCAN) used 15 vCPU-minutes.", "Of these, the runs added for the analysis of the Fermi level (methods run: r²SCAN) used 16 vCPU-minutes.", "A calculation may also rest on runs that weren't added for it."]}}